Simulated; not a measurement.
{"formula": "RbTa(PO4)2", "space_group": "C2/m", "property": "Bader charges", "method": {"name": "r²SCAN, with Bader's analysis of the density", "program": "our DFT code", "known_error": "In our tests on over 100 crystals, our DFT code's and VASP's mean charges of an element differed by 0.01 e in the median, and by about 0.3 e at most, in perchlorates, where our DFT code's match a calculation with all the electrons."}, "notes": ["Sites are numbered by element in the order of the structure's list, and are given only where an element's atoms differ by 0.05 e or more.", "A Bader charge is not an oxidation state: in a salt it's usually smaller, and in an alloy it also counts how the atoms share the space.", "Our own script averages the atoms' charges, and gives any maximum of the density on a bond between two like atoms of a non-metal or metalloid to those atoms.", "The values leave out spin–orbit coupling.", "The remaining notes are on the crystal's structure and ground state.", "In a wide-gap oxide of Ti, V, Nb, Ta, Mo or W, the gap in r²SCAN is typically 0 to 15% below the measured edge of absorption, by our tests."], "structure": {"cell": {"a": 8.641, "b": 5.24, "c": 8.418, "beta": 93.38}, "sites": [["Rb", "2a", 0, 0, 0], ["Ta", "2c", 0, 0, 0.5], ["P", "4i", 0.3578, 0, 0.7027], ["O", "4i", 0.2149, 0, 0.5807], ["O", "4i", 0.3182, 0, 0.8708], ["O", "8j", 0.0446, 0.2632, 0.3416]], "relaxed_in": "r²SCAN", "starting_structure": "a calculated one from the Materials Project"}, "values": {"mean_charges_e": {"Rb": 0.92, "Ta": 3.16, "P": 3.89, "O": -1.48}, "charges_of_unlike_sites_e": {"O1": -1.45, "O2": -1.54, "O3": -1.47}, "mean_basin_volumes_Å3": {"Rb": 27.6, "Ta": 8.8, "P": 2.9, "O": 17.0}}, "ground_state": {"method": "r²SCAN", "program": "our DFT code", "energy_above_hull_meV_per_atom": 0, "magnetic_order": "none"}, "notes_on_the_results": {"notes": ["The basins leave out 6% of the cell, where the density is under 0.001 electrons per bohr³."]}, "run_times": {"this_property": ["Our DFT code, r²SCAN single point with Bader charges (12 atoms, 243 k-points): 24 s on 4 vCPUs (AMD EPYC)."]}}